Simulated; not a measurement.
{"formula": "Mg2CdSb2", "space_group": "P3m1", "property": "band gap", "method": {"name": "HSE06, without phonons or spin–orbit coupling, but for the values that name the coupling", "program": "dft", "known_error": "In our tests on 27 semiconductors to which it gave under 1 eV, HSE06 missed the measured gap by 0.2 eV on average."}, "notes": ["HSE06's band edges were sought on its k-mesh, at points where the ground state's bands lie at or near their edges, and where its own levels pointed to a narrower gap. So a place that symmetry doesn't fix is usually taken from those bands, and is only rough.", "The change that spin–orbit coupling makes to the gap is from HSE06 made self-consistent with it.", "In our tests on 16 gaps under 4 eV, HSE06 with the coupling was 0.2 eV narrower than measured on average, and it can be 1 eV narrower in an ionic crystal.", "Coordinates of k are in the reciprocal axes of the conventional cell."], "caution": "Some of these results are doubtful; see the notes after them.", "values": {"band_gap_eV": 0.18, "gap_type": "indirect", "valence_top_at": "near k = (0.02, 0.02, 0)", "conduction_bottom_at": "near k = (0.42, 0, 0.34)", "least_direct_gap_eV": 1.24, "least_direct_gap_at": "Γ", "band_gap_with_spin_orbit_eV": 0.0}, "structure": {"cell": {"a": 4.539, "c": 7.304}, "sites": [["Mg", "1a", 0, 0, 0], ["Mg", "1b", "1/3", "2/3", 0.3679], ["Cd", "1c", "2/3", "1/3", 0.7516], ["Sb", "1a", 0, 0, 0.5951], ["Sb", "1c", "2/3", "1/3", 0.1526]], "relaxed_in": "r²SCAN+rVV10", "starting_structure": "a calculated one, made by putting other elements into a structure from the Materials Project or the Crystallography Open Database and relaxing it with the learned potential PET-OMat"}, "ground_state": {"method": "r²SCAN+rVV10", "program": "dft", "energy_above_hull_meV_per_atom": 10, "band_gap_eV": 0.13, "band_gap_with_spin_orbit_eV": 0.0, "magnetic_order": "none"}, "notes_on_the_results": {"notes": ["With the coupling, any gap is under 0.05 eV."]}, "run_times": {"this_property": ["HSE06 single point with band energies, 2 runs (5 atoms): 15 s (36 k-points, bands at 2 k-points) and 30 s (144 k-points, bands at 3 k-points) on 16 vCPUs (Intel Xeon).", "HSE06+SOC single point with band energies, 2 runs (5 atoms, bands at 2 k-points): 1.7 min (36 k-points) and 3.8 min (144 k-points) on 16 vCPUs.", "Together these used 99 vCPU-minutes."]}}